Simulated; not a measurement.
{"material": "CoSb₂", "family": "compounds of solder joints and wire bonds", "design": {"compound": "CoSb2", "pad": "Co", "solder": "Sb"}, "formula": "CoSb2", "started_from": "a structure of the plain compound from a list of calculated crystals, which a learned potential may have relaxed", "space_group_of_that_start": "P2_1/c", "method": "r²SCAN, at 0 K, with the cell and atoms relaxed and without spin–orbit coupling. Most runs of bands are", "check_against_measurements": {"summary": "For plain compounds the change of volume passed its check against diffraction, where differences between two missed by 1.6 percentage points (root mean square, 106 crystals), or 2.1 for those of Fe and Co (19). Differences in the heat missed calorimetry's by 11 kJ for each mole of atoms on 44 crystals, and by 9 on 8 of Fe and Co. Young's modulus was compared with measurements on 15, one of them calculated in another structure, while Fe₃Al, tried later, gave no value. The energy above rivals is unchecked.", "properties": {"change of volume": {"bar": "met", "least_change_taken_as_resolved": "2.2 percentage points"}, "heat of reaction": {"bar": "missed, with an error in a change of 11 kJ for each mole of atoms, against a bar of 8 and 27 for predicting no change", "least_change_taken_as_resolved": "11.1 kJ/mol of atoms"}, "Young's modulus": {"bar": "missed, with an error in a ratio of a factor of 1.33, against a bar of 1.22 and 1.58 for predicting no change", "least_change_taken_as_resolved": "34%"}}}, "warnings": "The compound is in the lowest of the ordered structures that were tried, which isn't always the one that is known, and it may form only when hot or under pressure. Most measured compounds of Cu, Ni, Fe and Co give out more heat than is calculated, so a positive heat needn't mean that one doesn't form. The rivals are the elements and a list of binary compounds, calculated in the same way, with no solid solutions or ternary compounds. Phonons aren't tested.", "volume_change_on_forming_from_the_solid_elements_percent": -18.42, "heat_of_formation_kJ_per_mole_of_atoms": -9.67, "energy_above_its_rivals_kJ_per_mole_of_atoms": 3.16, "rivals_lowest_mixture_by_shares_of_the_atoms": {"Co": 0.111, "CoSb3": 0.889}, "largest_move_of_an_atom_on_relaxing_angstrom": 0.03, "largest_strain_of_the_cells_shape_percent": 0.2, "passes_the_test_of_stability": true, "test_of_stability": "On relaxing, no atom moves by over 0.6 Å and the cell's shape strains by at most 12%. The crystal also lies at most 5 kJ for each mole of atoms above its rivals, or, if the compound without additives already lies above its own rivals, at most 5 kJ more than that.", "volume_cubic_angstrom_per_atom": 20.076, "density_g_per_cm3": 8.339, "structure_before_relaxing": {"cell_angstrom": [[6.5264, 0.0, 0.0], [0.0, 6.407, 0.0], [-2.9818, 0.0, 5.8565]], "symbols": ["Co", "Co", "Co", "Co", "Sb", "Sb", "Sb", "Sb", "Sb", "Sb", "Sb", "Sb"], "fractional_positions": [[0.72821, 0.49912, 0.21541], [0.27179, 0.99912, 0.28459], [0.27179, 0.50088, 0.78459], [0.72821, 0.00088, 0.71541], [0.65218, 0.85624, 0.3321], [0.34782, 0.35624, 0.1679], [0.34782, 0.14376, 0.6679], [0.65218, 0.64376, 0.8321], [0.8542, 0.14101, 0.12861], [0.1458, 0.64101, 0.37139], [0.1458, 0.85899, 0.87139], [0.8542, 0.35899, 0.62861]]}, "structure_after_relaxing": {"cell_angstrom": [[6.4884, -0.0, 0.0059], [-0.0, 6.3797, -0.0], [-2.9591, 0.0, 5.8172]], "symbols": ["Co", "Co", "Co", "Co", "Sb", "Sb", "Sb", "Sb", "Sb", "Sb", "Sb", "Sb"], "fractional_positions": [[0.73074, 0.50002, 0.2194], [0.26926, 1.00002, 0.2806], [0.26926, 0.49998, 0.7806], [0.73074, -2e-05, 0.7194], [0.65137, 0.85711, 0.33433], [0.34863, 0.35711, 0.16567], [0.34863, 0.14289, 0.66567], [0.65137, 0.64289, 0.83433], [0.8525, 0.13937, 0.1311], [0.1475, 0.63937, 0.3689], [0.1475, 0.86063, 0.8689], [0.8525, 0.36063, 0.6311]]}, "hill_moduli_GPa": {"young": 177.6, "bulk": 107.0, "shear": 72.6}, "elastic_constants_in_the_relaxed_structures_axes_GPa": [[215.0, 46.5, 63.4, 0.0, 13.0, -0.0], [46.5, 252.1, 41.6, 0.0, -8.5, -0.0], [63.4, 41.6, 203.5, -0.0, -32.4, -0.0], [0.0, 0.0, -0.0, 69.7, -0.0, -25.3], [13.0, -8.5, -32.4, -0.0, 55.0, 0.0], [-0.0, -0.0, -0.0, -25.3, 0.0, 94.2]], "elasticity": "Voigt order xx, yy, zz, yz, xz, xy, with engineering shears, from stresses under strains of about 1% with the atoms relaxed. The moduli are Hill's means for random grains.", "unchecked_band_gap_on_the_k_mesh_eV_negative_for_an_overlap": {"r²SCAN": -0.18, "HSE06 (r²SCAN's plus their difference on a coarser mesh)": -0.31}, "run_times": ["r²SCAN relaxation of the cell, 2 runs (12 atoms): 70 to 175 s each on 16 vCPUs (AMD EPYC, Intel Xeon).", "r²SCAN relaxation in a strained cell, 10 runs (12 atoms): 100 to 312 s each on 16 vCPUs (AMD EPYC, Intel Xeon).", "r²SCAN bands in the DFT code, 2 runs (12 atoms): 8 to 21 s each on 16 vCPUs (AMD EPYC, Intel Xeon).", "HSE06 bands in the DFT code (12 atoms): 259 s on 16 vCPUs (AMD EPYC)."]}